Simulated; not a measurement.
{"formula": "Mn3Sb", "space_group": "Pm-3m", "property": "electric field gradients and quadrupole couplings", "method": {"name": "r²SCAN", "program": "dft", "known_error": "In our tests on 74 crystals, none a known magnet or with a U, 83 quadrupole couplings lay typically 10% from the measured ones, but small ones can be far off, and in four salts with nearly degenerate d orbitals Fe's Mössbauer splittings were mostly 1.6 to 3 times too large."}, "notes": ["The gradients are for atoms at rest. Vzz is the tensor's principal value of largest size. A coupling is the size of eQVzz/h, for the isotope's tabulated quadrupole moment Q (Stone, IAEA, INDC(NDS)-0833, 2021).", "Spin–orbit coupling is left out, which can move the gradients at and beside Sb. In our tests it moved some heavy elements' by next to nothing, and Bi's in Bi₂Se₃ by over half.", "The remaining notes are on the crystal's structure and ground state.", "r²SCAN can give a metal moments that are too large, or that the real one lacks, and can choose the wrong order.", "r²SCAN's large moments on Mn made several metals' volumes over 5% too large in our tests."], "caution": "Some of these results are doubtful; see the notes after them.", "structure": {"cell": {"a": 4.022}, "sites": [["Mn", "3c", 0, 0.5, 0.5], ["Sb", "1a", 0, 0, 0]], "relaxed_in": "r²SCAN", "starting_structure": "a calculated one from the Materials Project"}, "values": {"sites": {"Mn": {"Vzz_1e21_V_per_m2": 3.98, "asymmetry": 0.99, "isotope": "55Mn", "quadrupole_coupling_size_MHz": 31.7, "highest_NQR_line_MHz": 8.41}, "Sb": {"Vzz_1e21_V_per_m2": 4.57, "asymmetry": 0.0, "isotope": "121Sb", "quadrupole_coupling_size_MHz": 60.1, "highest_NQR_line_MHz": 18.0}}}, "ground_state": {"method": "r²SCAN", "program": "dft", "energy_above_hull_meV_per_atom": 57, "magnetic_order": "ferrimagnetic"}, "notes_on_the_results": {"notes": ["By Löwdin's projections, Mn's d orbitals hold 5.76 electrons, and dxy + dx²−y² − (dxz + dyz)/2 − dz² is +0.20, with z along the axis of Vzz. These counts move charge from anions to cations, so they compare only between sites with like neighbours, and to about 0.03 electron. A positive imbalance makes Vzz more positive, but uneven p orbitals, which aren't counted, often outweigh it.", "At Sb, a coarser mesh of k-points may change the gradient by up to a quarter, or by 0.04 × 10²¹ V/m² where it is small.", "The gradients are those of the magnetic state, whose order, uneven filling of the orbitals or slight distortion can give a site a gradient or an asymmetry that the structure's symmetry forbids. Where it makes a site's atoms differ, the largest is given. Vzz runs from ±2.73 to 3.98 at Mn. An NQR line leaves out the hyperfine field of that order, which would split it.", "Where the asymmetry is near 1, Vzz's sign and axis say little.", "The remaining notes are on the crystal's structure and ground state.", "The crystal lies 57 meV per atom above another structure of this formula, one built by analogy with a form of Mn₃As, in space group Cmcm.", "A non-collinear magnetic order, of which none was calculated, is likely to be lower.", "In its magnetic order, a distortion strains the crystal by up to 1.5%, which is averaged out in the structure that is given."]}, "run_times": {"this_property": ["r²SCAN single point with electric field gradients, 2 runs (4 atoms, spin-polarised): 39 s (5,850 k-points) and 66 s (14,896 k-points) on 16 vCPUs (AMD EPYC).", "r²SCAN single point (4 atoms, 3,456 k-points, spin-polarised): 78 s on 4 vCPUs (AMD EPYC).", "Together these used 33 vCPU-minutes."]}}